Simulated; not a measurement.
{"formula": "Li5ReO5", "space_group": "C2/m", "property": "Bader charges", "method": {"name": "r²SCAN, with Bader's analysis of the density", "program": "our DFT code", "known_error": "In our tests on over 100 crystals, our DFT code's and VASP's mean charges of an element differed by 0.01 e in the median, and by about 0.3 e at most, in perchlorates, where our DFT code's match a calculation with all the electrons."}, "notes": ["Sites are numbered by element in the order of the structure's list, and are given only where an element's atoms differ by 0.05 e or more.", "A Bader charge is not an oxidation state: in a salt it's usually smaller, and in an alloy it also counts how the atoms share the space.", "Our own script averages the atoms' charges, and gives any maximum of the density on a bond between two like atoms of a non-metal or metalloid to those atoms.", "The values leave out spin–orbit coupling.", "The remaining notes are on the crystal's structure and ground state.", "The ground state's two gaps alone don't show whether spin–orbit coupling has inverted the bands.", "The magnetic orders were compared without spin–orbit coupling, which is strong on Re, and can change which is lowest.", "r²SCAN can choose the wrong magnetic order, or give one to a crystal that really has none."], "caution": "The crystal's structure or ground state is in some doubt; see the notes after the results.", "structure": {"cell": {"a": 9.588, "b": 3.944, "c": 5.729, "beta": 108.44}, "sites": [["Li", "2a", 0, 0, 0], ["Li", "4i", 0.2911, 0, 0.1578], ["Li", "4i", 0.3113, 0, 0.6377], ["Re", "2c", 0, 0, 0.5], ["O", "2d", 0, 0.5, 0.5], ["O", "4i", 0.1465, 0, 0.3268], ["O", "4i", 0.155, 0, 0.8182]], "relaxed_in": "r²SCAN", "starting_structure": "a calculated one from the Open Quantum Materials Database"}, "values": {"mean_charges_e": {"Li": 0.89, "Re": 2.54, "O": -1.4}, "charges_of_unlike_sites_e": {"O1": -1.3, "O2": -1.44, "O3": -1.42}, "mean_basin_volumes_Å3": {"Li": 3.1, "Re": 10.2, "O": 15.4}}, "ground_state": {"method": "r²SCAN", "program": "our DFT code", "energy_above_hull_meV_per_atom": 41, "magnetic_order": "antiferromagnetic"}, "notes_on_the_results": {"notes": ["The remaining notes are on the crystal's structure and ground state.", "Against the structure on which the magnetic orders were first compared, the lowest one's relaxation strains the crystal by up to 2.5% and shifts atoms by up to 0.09 Å.", "Without a U, the gap in r²SCAN of a compound with moments on an open d shell can be several times too narrow."]}, "run_times": {"this_property": ["Our DFT code, r²SCAN single point with Bader charges (22 atoms, 200 k-points, spin-polarised): 34 s on 16 vCPUs (Intel Xeon)."]}}